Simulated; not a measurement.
{"formula": "La2YRhO6", "space_group": "P2_1/c", "property": "infrared spectrum", "method": {"name": "r²SCAN, from the harmonic vibrations at Γ and the Born charges", "program": "dft", "known_error": "In our tests of r²SCAN on 200 measured infrared and Raman lines of 41 crystals, half of the frequencies were within 1.6% and nine in ten within 7%, soft ones worst, but no intensity was compared with a measurement."}, "notes": ["By symmetry, the optical modes are 12Ag + 12Bg, seen in Raman spectra alone; and 17Au + 16Bu, seen in infrared spectra alone.", "Only a few kinds of bond are examined in naming a mode's motion, so it may also stretch others.", "The lines are at their harmonic, transverse frequencies. Stability away from Γ wasn't calculated. Intensities are areas, averaged over directions and for a mole of the formula as it's written. A relative one has the largest as 100, and is null where symmetry forbids the line. Brackets give the direction of the field that is absorbed. Only the main shares of the kinetic energy are given.", "The remaining notes are on the crystal's structure and ground state.", "In our tests on compounds of Rh, Ir, Pd, Pt or Au with oxygen or a halogen, the gap in r²SCAN was typically 30 to 50% narrower than HSE06's, which may itself be too wide."], "caution": "Some of these results are doubtful; see the notes after them.", "structure": {"cell": {"a": 5.712, "b": 5.904, "c": 9.88, "beta": 124.25}, "sites": [["La", "4e", 0.2673, 0.0536, 0.7509], ["Y", "2a", 0, 0, 0], ["Rh", "2d", 0.5, 0, 0.5], ["O", "4e", 0.1536, 0.0382, 0.2612], ["O", "4e", 0.2649, 0.6949, 0.0554], ["O", "4e", 0.3678, 0.2098, 0.0563]], "relaxed_in": "r²SCAN", "starting_structure": "a calculated one from the Alexandria database"}, "values": {"infrared_active_lines": 33, "strongest_line_cm-1": 491, "its_intensity_km_per_mol": 1270, "total_intensity_km_per_mol": 8907, "highest_polar_longitudinal_frequency_cm-1": 635, "lines": [{"frequency_cm-1": 75, "symmetry": "Au (∥ b)", "relative_intensity": 0, "raman_active": false, "kinetic_energy": "La 75%"}, {"frequency_cm-1": 94, "symmetry": "Ag", "relative_intensity": null, "raman_active": true, "kinetic_energy": "La 95%"}, {"frequency_cm-1": 97, "symmetry": "Au (∥ b)", "relative_intensity": 1, "raman_active": false, "kinetic_energy": "La 72%, Y 24%"}, {"frequency_cm-1": 100, "symmetry": "Bg", "relative_intensity": null, "raman_active": true, "kinetic_energy": "La 97%"}, {"frequency_cm-1": 102, "symmetry": "Bu (⊥ b)", "relative_intensity": 0, "raman_active": false, "kinetic_energy": "La 56%, Y 35%"}, {"frequency_cm-1": 117, "symmetry": "Ag", "relative_intensity": null, "raman_active": true, "kinetic_energy": "La 90%"}, {"frequency_cm-1": 124, "symmetry": "Bg", "relative_intensity": null, "raman_active": true, "kinetic_energy": "La 60%, O 40%"}, {"frequency_cm-1": 124, "symmetry": "Ag", "relative_intensity": null, "raman_active": true, "kinetic_energy": "La 72%, O 28%"}, {"frequency_cm-1": 126, "symmetry": "Bu (⊥ b)", "relative_intensity": 28, "raman_active": false, "kinetic_energy": "La 34%, O 32%, Rh 32%"}, {"frequency_cm-1": 135, "symmetry": "Au (∥ b)", "relative_intensity": 9, "raman_active": false, "kinetic_energy": "Rh 37%, La 27%, O 24%"}, {"frequency_cm-1": 139, "symmetry": "Bu (⊥ b)", "relative_intensity": 36, "raman_active": false, "kinetic_energy": "La 42%, Rh 28%, O 19%"}, {"frequency_cm-1": 149, "symmetry": "Bg", "relative_intensity": null, "raman_active": true, "kinetic_energy": "La 97%"}, {"frequency_cm-1": 150, "symmetry": "Bu (⊥ b)", "relative_intensity": 17, "raman_active": false, "kinetic_energy": "La 37%, Rh 34%"}, {"frequency_cm-1": 151, "symmetry": "Au (∥ b)", "relative_intensity": 21, "raman_active": false, "kinetic_energy": "La 37%, Rh 34%, O 16%"}, {"frequency_cm-1": 175, "symmetry": "Au (∥ b)", "relative_intensity": 8, "raman_active": false, "kinetic_energy": "Rh 44%, Y 33%"}, {"frequency_cm-1": 179, "symmetry": "Bg", "relative_intensity": null, "raman_active": true, "kinetic_energy": "O 74%, La 26%"}, {"frequency_cm-1": 199, "symmetry": "Ag", "relative_intensity": null, "raman_active": true, "kinetic_energy": "O 69%, La 31%"}, {"frequency_cm-1": 207, "symmetry": "Au (∥ b)", "relative_intensity": 6, "raman_active": false, "kinetic_energy": "Y 43%, Rh 32%, O 24%"}, {"frequency_cm-1": 224, "symmetry": "Bu (⊥ b)", "relative_intensity": 21, "raman_active": false, "kinetic_energy": "Y 55%, Rh 23%, O 19%"}, {"frequency_cm-1": 233, "symmetry": "Ag", "relative_intensity": null, "raman_active": true, "kinetic_energy": "O 93%"}, {"frequency_cm-1": 233, "symmetry": "Bg", "relative_intensity": null, "raman_active": true, "kinetic_energy": "O 98%"}, {"frequency_cm-1": 234, "symmetry": "Au (∥ b)", "relative_intensity": 17, "raman_active": false, "kinetic_energy": "O 43%, Y 43%"}, {"frequency_cm-1": 239, "symmetry": "Bu (⊥ b)", "relative_intensity": 32, "raman_active": false, "kinetic_energy": "Y 72%, O 16%"}, {"frequency_cm-1": 244, "symmetry": "Au (∥ b)", "relative_intensity": 0, "raman_active": false, "kinetic_energy": "O 55%, Y 32%"}, {"frequency_cm-1": 256, "symmetry": "Au (∥ b)", "relative_intensity": 8, "raman_active": false, "kinetic_energy": "O 55%, Y 27%"}, {"frequency_cm-1": 259, "symmetry": "Bu (⊥ b)", "relative_intensity": 10, "raman_active": false, "kinetic_energy": "Y 54%, La 20%, O 20%"}, {"frequency_cm-1": 262, "symmetry": "Ag", "relative_intensity": null, "raman_active": true, "kinetic_energy": "O 96%"}, {"frequency_cm-1": 281, "symmetry": "Au (∥ b)", "relative_intensity": 0, "raman_active": false, "kinetic_energy": "O 54%, Y 26%"}, {"frequency_cm-1": 283, "symmetry": "Bu (⊥ b)", "relative_intensity": 2, "raman_active": false, "kinetic_energy": "O 74%, Rh 21%"}, {"frequency_cm-1": 286, "symmetry": "Bu (⊥ b)", "relative_intensity": 3, "raman_active": false, "kinetic_energy": "O 74%, Rh 20%"}, {"frequency_cm-1": 287, "symmetry": "Bg", "relative_intensity": null, "raman_active": true, "kinetic_energy": "O 95%"}, {"frequency_cm-1": 323, "symmetry": "Au (∥ b)", "relative_intensity": 24, "raman_active": false, "kinetic_energy": "O 67%, Rh 29%"}, {"frequency_cm-1": 329, "symmetry": "Ag", "relative_intensity": null, "raman_active": true, "kinetic_energy": "O 99%"}, {"frequency_cm-1": 332, "symmetry": "Au (∥ b)", "relative_intensity": 12, "raman_active": false, "kinetic_energy": "O 87%"}, {"frequency_cm-1": 333, "symmetry": "Bu (⊥ b)", "relative_intensity": 5, "raman_active": false, "kinetic_energy": "O 64%, Rh 27%"}, {"frequency_cm-1": 353, "symmetry": "Bu (⊥ b)", "relative_intensity": 52, "raman_active": false, "kinetic_energy": "O 83%, Rh 15%"}, {"frequency_cm-1": 353, "symmetry": "Bg", "relative_intensity": null, "raman_active": true, "kinetic_energy": "O 89%"}, {"frequency_cm-1": 358, "symmetry": "Ag", "relative_intensity": null, "raman_active": true, "kinetic_energy": "O 100%"}, {"frequency_cm-1": 362, "symmetry": "Bg", "relative_intensity": null, "raman_active": true, "kinetic_energy": "O 99%"}, {"frequency_cm-1": 368, "symmetry": "Ag", "relative_intensity": null, "raman_active": true, "kinetic_energy": "O 100%"}, {"frequency_cm-1": 369, "symmetry": "Au (∥ b)", "relative_intensity": 11, "raman_active": false, "kinetic_energy": "O 84%"}, {"frequency_cm-1": 370, "symmetry": "Bu (⊥ b)", "relative_intensity": 65, "raman_active": false, "kinetic_energy": "O 83%"}, {"frequency_cm-1": 429, "symmetry": "Bu (⊥ b)", "relative_intensity": 1, "raman_active": false, "kinetic_energy": "O 98%"}, {"frequency_cm-1": 435, "symmetry": "Au (∥ b)", "relative_intensity": 4, "raman_active": false, "kinetic_energy": "O 89%"}, {"frequency_cm-1": 454, "symmetry": "Bg", "relative_intensity": null, "raman_active": true, "kinetic_energy": "O 100%"}, {"frequency_cm-1": 486, "symmetry": "Au (∥ b)", "relative_intensity": 84, "raman_active": false, "kinetic_energy": "O 88%", "motion": "stretches Rh–O"}, {"frequency_cm-1": 488, "symmetry": "Bu (⊥ b)", "relative_intensity": 11, "raman_active": false, "kinetic_energy": "O 87%", "motion": "stretches Rh–O"}, {"frequency_cm-1": 491, "symmetry": "Bu (⊥ b)", "relative_intensity": 100, "raman_active": false, "kinetic_energy": "O 88%", "motion": "stretches Rh–O"}, {"frequency_cm-1": 508, "symmetry": "Au (∥ b)", "relative_intensity": 2, "raman_active": false, "kinetic_energy": "O 86%", "motion": "stretches Rh–O"}, {"frequency_cm-1": 514, "symmetry": "Au (∥ b)", "relative_intensity": 37, "raman_active": false, "kinetic_energy": "O 86%", "motion": "stretches Rh–O"}, {"frequency_cm-1": 514, "symmetry": "Bu (⊥ b)", "relative_intensity": 75, "raman_active": false, "kinetic_energy": "O 88%", "motion": "stretches Rh–O"}, {"frequency_cm-1": 570, "symmetry": "Ag", "relative_intensity": null, "raman_active": true, "kinetic_energy": "O 100%", "motion": "stretches Rh–O"}, {"frequency_cm-1": 574, "symmetry": "Bg", "relative_intensity": null, "raman_active": true, "kinetic_energy": "O 100%", "motion": "stretches Rh–O"}, {"frequency_cm-1": 576, "symmetry": "Ag", "relative_intensity": null, "raman_active": true, "kinetic_energy": "O 100%", "motion": "stretches Rh–O"}, {"frequency_cm-1": 618, "symmetry": "Bg", "relative_intensity": null, "raman_active": true, "kinetic_energy": "O 99%", "motion": "stretches Rh–O"}, {"frequency_cm-1": 646, "symmetry": "Bg", "relative_intensity": null, "raman_active": true, "kinetic_energy": "O 100%", "motion": "stretches Rh–O"}, {"frequency_cm-1": 649, "symmetry": "Ag", "relative_intensity": null, "raman_active": true, "kinetic_energy": "O 100%", "motion": "stretches Rh–O"}]}, "ground_state": {"method": "r²SCAN", "program": "dft", "energy_above_hull_meV_per_atom": 32, "magnetic_order": "none"}, "notes_on_the_results": {"notes": ["The second strongest line, at 486 cm⁻¹, is 84% as strong as the strongest, so a small error could make them change places.", "The Born charges, as means over directions and each element's atoms, are 4.27 for La, 4.36 for Y, 2.16 for Rh and −2.51 for O. A line's dipole needn't follow from the mean Born charges, since their principal values run from −3.42 to −1.73 for O."]}, "run_times": {"this_property": ["r²SCAN DFPT Γ-point phonons, permittivity and Born charges with their ground state (20 atoms, 60 k-points, further k-points of its own for the field's response): 96 s on 16 vCPUs (Intel Xeon)."]}}